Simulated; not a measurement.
{"formula": "Na2VSiO4(CO3)", "space_group": "P2_1/m", "property": "effective masses", "method": {"name": "r²SCAN+U without spin–orbit coupling or phonons, as the bare bands' conductivity masses, averaged over each edge's carriers at 300 K", "program": "The DFT code and BoltzTraP2 26.3.1"}, "notes": ["A carrier's mass is the harmonic mean over directions.", "The distance to the next band is the least at one k-point, among the states within 0.1 eV of the edge.", "A density-of-states mass is that of one band with both spins which would hold as many carriers.", "The moments are held in their order, which a real crystal may have lost at 300 K. Another order, even of nearly the same energy, can halve or double a heavy mass.", "Values are capped at 50 mₑ. A heavier mass is only rough, and the interpolation's noise can make it far too light.", "These masses can depend strongly on the U, and with the same U two codes differed by a quarter in one of our tests. Real carriers in such a crystal may hop as small polarons, which are left out.", "Coordinates of k are in the reciprocal axes of the conventional cell.", "The remaining notes are on the crystal's structure and ground state.", "r²SCAN+U can choose the wrong magnetic order, or give one to a crystal that really has none.", "A U can give moments to a compound with one d electron that really has none, as it does the metal SrVO₃, and VO₂, whose ions really pair."], "caution": "Some of these results are doubtful; see the notes after them.", "values": {"electron_mass_mₑ": 7.5, "electron_masses_by_direction_mₑ": {"along b": 3.9, "along a": 7.4, "normal to the ab plane": "over 50"}, "electron_density_of_states_mass_mₑ": 7.5, "effective_density_of_conduction_states_at_300_K_per_cm3": 5.2e+20, "conduction_bottom_at": "near k = (0.48, 0.34, 0)", "distance_to_the_next_conduction_band_of_its_spin_eV": 0.0, "distance_to_the_conduction_bottom_of_the_other_spin_eV": 0.75, "hole_mass_mₑ": 5.0, "hole_masses_by_direction_mₑ": {"along b": 2.1, "at 2° from a": 8.9, "at 2° from the normal to the ab plane": "over 50"}, "hole_density_of_states_mass_mₑ": 4.0, "effective_density_of_valence_states_at_300_K_per_cm3": 2e+20, "valence_top_at": "zone-boundary point k = (0, 0, 0.5)", "distance_to_the_next_valence_band_of_its_spin_eV": 0.14, "distance_to_the_valence_top_of_the_other_spin_eV": 1.23}, "structure": {"cell": {"a": 5.296, "b": 6.536, "c": 8.883, "beta": 92.44}, "sites": [["Na", "4f", 0.2319, 0.001, 0.2797], ["V", "2e", 0.2029, 0.25, 0.8581], ["Si", "2e", 0.7289, 0.25, 0.0683], ["C", "2e", 0.2782, 0.25, 0.5831], ["O", "2e", 0.0541, 0.25, 0.6367], ["O", "2e", 0.3227, 0.25, 0.4469], ["O", "2e", 0.4241, 0.25, 0.0201], ["O", "2e", 0.456, 0.25, 0.6904], ["O", "2e", 0.8724, 0.25, 0.9072], ["O", "4f", 0.1984, 0.5468, 0.838]], "relaxed_in": "r²SCAN+U (U = 1 eV on V)", "starting_structure": "a calculated one from the Materials Project"}, "ground_state": {"method": "r²SCAN+U", "program": "dft", "energy_above_hull_meV_per_atom": 46, "magnetic_order": "ferromagnetic", "kind_of_order_is_decided_in_this_method": false}, "notes_on_the_results": {"notes": ["Electrons, whose edge lies at a point near k = (0.48, 0.34, 0): 3.85 mₑ along b, 7.36 along a and over 380 normal to the ab plane, with a harmonic mean of 7.53. Their density-of-states mass, that of one band with both spins which would hold as many carriers as all their valleys do, is 7.51 mₑ. At the edge's own wavevector, the next band of its spin lies 0.19 eV higher. Among the states within 0.1 eV of the edge, that vertical distance falls to zero. The other spin's edge lies about 0.75 eV higher.", "Holes, whose edge lies at the zone-boundary point k = (0, 0, 0.5): 2.10 mₑ along b, 8.91 at 2° from a and 110 at 2° from the normal to the ab plane, with a harmonic mean of 5.02. Their density-of-states mass, that of one band with both spins which would hold as many carriers as all their valleys do, is 4.03 mₑ. At the edge's own wavevector, the next band of its spin lies 0.29 eV lower. Among the states within 0.1 eV of the edge, that vertical distance falls to about 0.14 eV. The other spin's edge lies about 1.23 eV lower.", "The gap of these bands, 1.25 eV, is well under HSE06's, 2.89, but HSE06 can overstate the gaps of such compounds, so either may be the nearer.", "The remaining notes are on the crystal's structure and ground state.", "The magnetic order is undecided, since the lowest states are too close to rank with confidence."], "on_the_method": {"known_error": "We have no test on magnets or on bands as narrow as its electrons' and holes', whose masses depend strongly on the functional and the U, and whose real carriers often hop as small polarons."}}, "run_times": {"this_property": ["r²SCAN+U single point with band energies, 7 runs (24 atoms, 140 k-points, spin-polarised): from 9 s (bands at 1 k-point) to 66 s (bands at 320 k-points) on 16 vCPUs, summing to 4.6 min.", "BoltzTraP2, band interpolation and Boltzmann transport (24 atoms, 6 bands, 793 irreducible k-points): 34 s on 4 vCPUs (AMD EPYC).", "Together these used 76 vCPU-minutes."]}}